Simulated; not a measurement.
{"formula": "TiPd", "space_group": "Pmma", "property": "relaxed structure and ground state", "method": {"name": "vdW-DF2", "program": "VASP 6.6.1", "in_general": "The crystal is relaxed with density functional theory in VASP, a plane-wave PAW code, using vdW-DF2, a nonlocal van der Waals functional, with spin. DFT starts from a learned potential's guess (PET-MAD or PET-OMat) where that lies near the starting structure, and from the starting structure too where the guess goes far. A few collinear magnetic orders are tried wherever a moment survives, and the relaxation keeps the starting symmetry unless such an order lowers it. All this is at 0 K, for perfectly ordered crystals, without zero-point energy, spin–orbit coupling or a Hubbard U. VASP gives the energies, forces and stresses, and our own optimiser moves the atoms and the cell, with the stress corrected for the finite cutoff."}, "values": {"volume_Å3_per_atom": 16.86, "density_g_per_cm3": 7.6, "formation_energy_eV_per_atom": -0.486, "band_gap_eV": 0.0, "magnetic_order": "none"}, "structure": {"cell": {"a": 4.705, "b": 2.868, "c": 4.997}, "sites": [["Ti", "2e", 0.25, 0, 0.205], ["Pd", "2f", 0.25, 0.5, 0.6943]], "relaxed_in": "vdW-DF2", "starting_structure": "a calculated one from the Materials Project", "before_relaxation": {"space_group": "Pmma", "cell": {"a": 4.57, "b": 2.775, "c": 4.876}, "sites": [["Ti", "2e", 0.25, 0, 0.2025], ["Pd", "2f", 0.25, 0.5, 0.6866]]}}, "notes_on_the_results": {"notes": ["Relaxed TiPd: space group Pmma, 4 atoms in the primitive cell, 16.86 Å³ per atom, 7.60 g/cm³", "Neighbours: Ti has 8 Pd (4 at 2.80, 2 at 2.83 and 2 at 2.93 Å) and 4 Ti (2 at 2.87 and 2 at 3.12 Å) [anticuboctahedron]. Pd has 8 Ti (4 at 2.80, 2 at 2.83 and 2 at 2.93 Å) and 4 Pd (2 at 2.87 and 2 at 3.05 Å) [anticuboctahedron].", "Formation energy: −0.486 eV per atom, from hcp Ti (space group P6_3/mmc) and fcc Pd (space group Fm-3m, ferromagnetic in vdW-DF2, unlike the real metal).", "Magnetism: no moments. No lower state came from starting with parallel or opposed spins.", "Band gap (vdW-DF2): none, so it is a metal. The density of states at the Fermi level, averaged over about 0.1 eV, is 1.34 per eV per atom."]}, "run_times": {"this_calculation": ["VASP, vdW-DF2 single point, 9 runs (light settings): from 30 s (4 atoms, 350 k-points) to 4.1 min (8 atoms, 180 k-points, spin-polarised) on 16 vCPUs, summing to 13 min.", "The learned potential PET-OMat, finite-difference Hessian to precondition DFT's relaxation, 2 runs (4 atoms): 8 to 9 s each on 4 vCPUs (AMD EPYC).", "VASP, vdW-DF2 relaxation, 2 runs (4 atoms): 2.0 min (300 k-points, 4 steps) and 5.8 min (1,620 k-points, 3 steps) on 16 vCPUs (AMD EPYC).", "VASP, vdW-DF2 single point with band energies (4 atoms, 648 k-points, bands at 292 k-points): 1.8 min on 16 vCPUs (Intel Xeon).", "Together these used 6.0 vCPU-hours."]}}